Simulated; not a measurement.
{"formula": "Be2GeSiP4", "space_group": "I-4", "property": "point defect", "of": {"defect": "P vacancy"}, "method": {"name": "HSE06 supercell at one k-point, with the atoms held where r²SCAN left them after a search in PBEsol, and corrected for its size", "program": "VASP 6.6.1, with our DFT code for the band gap and the permittivities, and pydefect 0.10.1 for the correction", "known_error": "Seven anion vacancies' levels were 0.5 eV from measured ones on average."}, "notes": ["Charges from +3 to −1 were calculated, in a supercell of 48 atoms whose images lie 9.6 Å apart. There, at one mean-value k-point, away from Γ, VASP relaxed twelve defect structures with PBEsol, and then, with r²SCAN, the best at each charge that the defect held. A relaxation stops, often at its first step in the second functional, once it is predicted to gain under 4 meV more in the first or 8 meV in the second, and that gain is counted. One that runs out of steps may have up to 50 meV left. The size correction (after Kumagai and Oba) uses a static permittivity of 10.2 to 10.6 by axis."], "structure": {"cell": {"a": 5.152, "c": 10.293}, "sites": [["Be", "2a", 0, 0, 0], ["Be", "2c", 0, 0.5, 0.25], ["Ge", "2b", 0, 0, 0.5], ["Si", "2d", 0, 0.5, 0.75], ["P", "8g", 0.2306, 0.2437, 0.1274]], "relaxed_in": "r²SCAN", "starting_structure": "a calculated one from the Open Quantum Materials Database"}, "values": {"host_band_gap_eV": 1.58, "stable_charges": [1, 0, -1], "transition_levels": [{"charges": "+1/0", "above_valence_band_eV": 0.87, "below_conduction_band_eV": 0.71}, {"charges": "0/-1", "above_valence_band_eV": 1.43, "below_conduction_band_eV": 0.15}]}, "ground_state": {"method": "r²SCAN", "program": "our DFT code", "energy_above_hull_meV_per_atom": 0, "magnetic_order": "none"}, "notes_on_the_results": {"notes": ["VASP then ran HSE06 on three of the defect's structures and on the perfect cell, with the atoms held. Those are the states that were stable in r²SCAN or might become so, and the hybrid hasn't tested any other charge. The valence-band top is the perfect cell's highest level, moved by r²SCAN's step from its k-point to the true top, and the gap of 1.6 eV is HSE06's by our DFT code.", "As the Fermi level rises through the gap, the defect's charge goes from +1 to 0, then −1. (+1/0) lies 0.87 eV above the valence-band top and 0.71 eV below the conduction-band bottom. (0/−1) lies 1.43 eV above the valence-band top and 0.15 eV below the conduction-band bottom.", "Counting from the valence-band top, the study from r²SCAN's energies, in the same gap, has (+1/0) at 0.84 eV; (0/−1) at 1.45 eV.", "At a charge of +1, its 2 nearest Be (at first 2.17 Å away) move about 0.35 Å outwards, its nearest Si (at first 2.26 Å away) moves about 0.05 Å inwards, and its nearest Ge (at first 2.32 Å away) moves about 0.3 Å inwards. At a charge of 0, with one unpaired electron and 53% of the atoms' spin on one Si and one Ge, its 2 nearest Be (at first 2.17 Å away) move about 0.3 Å outwards, its nearest Si (at first 2.26 Å away) moves about 0.1 Å inwards, and its nearest Ge (at first 2.32 Å away) moves about 0.35 Å inwards. At a charge of −1, its 2 nearest Be (at first 2.17 Å away) move about 0.2 Å outwards, its nearest Si (at first 2.26 Å away) moves about 0.2 Å inwards, and its nearest Ge (at first 2.32 Å away) moves about 0.35 Å inwards.", "The remaining notes are on the crystal's structure and ground state.", "At its size, the gap in r²SCAN is typically 20 to 40% too narrow, by our tests, and can be under half the real one."]}, "run_times": {"this_property": ["Our DFT code, r²SCAN single point (8 atoms, 75 k-points): 7 s on 4 vCPUs (AMD EPYC).", "Our DFT code, HSE06 single point with band energies (8 atoms, 128 k-points, bands at 2 k-points): 36 s on 16 vCPUs (AMD EPYC).", "Our DFT code, r²SCAN single point with band energies (8 atoms, 128 k-points, bands at 4 k-points): 7 s on 4 vCPUs (AMD EPYC).", "Our DFT code, r²SCAN DFPT Γ-point phonons, permittivity and Born charges with their ground state (8 atoms, 128 k-points, 432-point k-mesh for the density and further k-points of its own for the field's response): 24 s on 16 vCPUs (AMD EPYC).", "pydefect, finite-size charge corrections, 13 runs: 2 to 4 s each on 4 vCPUs, summing to 31 s.", "Its runs, timed or not, include those on the perfect crystal, and the semilocal search for the defect's structures."]}}